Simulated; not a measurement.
{"formula": "GaSe", "space_group": "P6_3mc", "property": "band gap under pressure", "method": {"name": "r²SCAN+rVV10, from cells of slightly less and more volume with the shape and atoms relaxed, at 0 K", "program": "dft", "known_error": "In our tests of r²SCAN on nine mostly stiff crystals without moments, the gap's dE/d ln V was on average 1.0 eV from the measured one and its dE/dP 7 meV per GPa, though a soft crystal's error per GPa can be many times that."}, "notes": ["Its molecules, chains or layers are only weakly bound to one another, so the modulus, and any slope per GPa, is rough.", "The remaining notes are on the crystal's structure and ground state.", "The gap in r²SCAN+rVV10 is typically 20 to 30% too narrow, by our tests."], "values": {"gap_slope_with_pressure_meV_per_GPa": null, "gap_slope_with_log_volume_eV": null, "least_direct_gap_slope_with_log_volume_eV": 1.09, "hydrostatic_bulk_modulus_GPa": 26.6}, "measured": ["Measured on GaSe (P-6m2): bulk modulus 35.5 GPa (synchrotron X-ray diffraction in a diamond anvil cell).", "Measured on GaSe (P-6m2): bulk modulus 28.6 GPa (the Reuss average, which is a lower bound, from measured elastic constants)."], "structure": {"cell": {"a": 3.755, "c": 32.175}, "sites": [["Ga", "2a", 0, 0, 0], ["Ga", "2a", 0, 0, 0.0756], ["Ga", "2b", "1/3", "2/3", 0.2496], ["Ga", "2b", "1/3", "2/3", 0.3252], ["Se", "2a", 0, 0, 0.2137], ["Se", "2a", 0, 0, 0.3612], ["Se", "2b", "1/3", "2/3", 0.464], ["Se", "2b", "1/3", "2/3", 0.6116]], "relaxed_in": "r²SCAN+rVV10", "starting_structure": "a measured one from the Crystallography Open Database"}, "ground_state": {"method": "r²SCAN+rVV10", "program": "dft", "energy_above_hull_meV_per_atom": 0, "band_gap_eV": 1.44, "magnetic_order": "none"}, "notes_on_the_results": {"notes": ["With 2% less and more volume (steps of 0.02 in ln V), and the shape and atoms relaxed, the pressure changes by +0.60 and −0.46 GPa, which is a bulk modulus of 26.6 GPa. Each 1% of volume changes a by 0.15% and c by 0.70%.", "The r²SCAN+rVV10 gap changes by −59 meV when squeezed and by +22 meV when stretched. Those make no single slope, as the bottom of the conduction bands moves to another k-point when squeezed. The squeezed side alone gives a dE/d ln V of 2.93 eV and the stretched side 1.09, and neither counts as a result.", "The least direct gap changes by −22 meV when squeezed and by +22 meV when stretched, so its dE/d ln V is 1.09 eV and its dE/dP is −41.1 meV per GPa."]}, "run_times": {"this_property": ["r²SCAN+rVV10 relaxation in a fixed cell, 7 runs (16 atoms, 200 k-points): from 14 s (1 step) to 46 s (4 steps) on 16 vCPUs (AMD EPYC), summing to 3.4 min.", "r²SCAN+rVV10 single point with band energies, 3 runs (16 atoms, 36 k-points, bands at 19 k-points): 22 to 26 s each on 4 vCPUs (AMD EPYC), summing to 70 s.", "Together these used 58 vCPU-minutes."]}}